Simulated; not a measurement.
{"material": "amorphous SiO₂/largely crystalline HfO₂ with an oxide layer of 50% Al and 50% Hg", "family": "dipole layers between amorphous silica and largely crystalline hafnia", "design": {"dopant": "Hg", "codopant": "Al", "share": 50}, "added_cations_1e14_per_cm2": {"Al": 3.63, "Hg": 3.63}, "method": "Learned potentials made this structure. NEP89 quenched the two films, and PET-MAD relaxed them, and then, with every mass set to 25 u, melted the middle of the stack at 5000 K, held it at 3200 K for 4.5 ps, cooled it to 1400 K in 9 ps and then to 100 K, and relaxed it. r²SCAN at 500 eV (PAW, Γ point, dipole correction) then relaxed it for up to 12 steps, towards 0.12 eV/Å. Atoms tagged 0 stayed where the potentials put them, and those tagged 2 moved as one body. The undoped stacks' and crystalline oxides' values were calculated beforehand in the DFT code, with the same PAW files. A threshold shift is the vacuum step of a blank, which is the same stack with a layer of HfO₂, less this stack's.", "check_against_measurements": "This method missed its check: for six elements, differences between mean shifts were 0.32 V off, where 0.25 was allowed and predicting no change gives 0.44. That supports a large change's direction, and not its size. The other quantities are unchecked. Measured with Al alone, in other stacks: +40 mV for each 10¹⁴/cm² (Suarez-Segovia et al., IEEE Electron Device Letters), and +0.12 V for 0.56 nm of its oxide (Zheng et al., IEEE Transactions on Electron Devices, 2022). No measured shift was compared for Hg.", "limits": "There is no silicon channel, gate metal or fixed charge, and the layer was put at the interface by hand. The potentials have no explicit long-range electrostatics. PET-MAD's energies favour large dipoles more than r²SCAN's do, so it probably exaggerates differences between layers. The slab's free faces can set its gap. The melt's height is fixed by an assumed volume for each oxide, which the added thickness mostly repeats.", "note": "This is one small glass. Its step scatters from glass to glass by 0.6 to 1.2 V, depending on the layer, so only the mean of many is a prediction. A state's shares are as the DFT code divides it among the atoms, and another division would give other shares.", "zero_of_the_shifts": "The blank only adds HfO₂ to HfO₂, which should shift nothing, yet its vacuum step lies 0.26 ± 0.05 V from that of the stack with no layer, for an unknown cause. So the zero of these shifts is unsure by about that much, and those from the blank were mostly more negative than the measured ones.", "threshold_shift_of_all_cells_V": {"mean": -0.323, "standard_error": 0.075, "cells": 103, "mean_from_the_stack_with_no_layer": -0.052}, "left_out_of_the_mean_because": "the gap was under 0.2 eV", "r2SCAN": {"vacuum_step_hafnia_less_silica_eV": -1.649, "slab_gap_eV": 0.014, "highest_filled_state_shares": {"O": 0.94, "Si": 0.03, "Hf": 0.02, "Hg": 0.02, "Al": 0.0}, "lowest_empty_state_shares": {"O": 0.81, "Si": 0.0, "Hf": 0.04, "Hg": 0.15, "Al": 0.0}, "threshold_shift_V": 0.372, "largest_force_left_eV_per_angstrom": 0.106, "dopants": {"Al": {"effective_coordination_number": 4.13, "oxygen_bond_angstrom": 1.784, "share_of_its_oxygens_on_Si": 0.19, "share_of_its_oxygens_on_Hf": 0.88}, "Hg": {"effective_coordination_number": 2.5, "oxygen_bond_angstrom": 2.172, "share_of_its_oxygens_on_Si": 0.18, "share_of_its_oxygens_on_Hf": 0.82}}, "Si_O_Si_bridges": 44, "oxygens_on_one_Si": 9, "O_O_bonds": 0}, "structure_from_the_learned_potentials": {"cell_angstrom": [10.5, 10.5, 29.0], "elements": "O O O O O O Si O Si Si Si O O O O O Si Si Si O O O O O O Si Si Si O O O Si O O O O Si O O O O Si O O O O Si Si O O Si Si O O Si O O O O O Si Si Si Si O O O Si O O O Si O O Hf O O Hf Hf Hf O O O Hf O O O O Hf O O O Hf O O Hf O O O O Hf O Hf O O Hf O O O O O O Hf Hf Hf O Hf Hf O O O Hf Hf O Hf O O O Hf O Hf O O O O O O O O Hf Hf O O Hf Hg O Al Al Hg Al O O O O Al O O O Hg O O Hg", "tags": "010001100100101110101101100111011110100001101111011100001100000110101010222211121121122122122121222111221222211122111111122211121211212121222211111111111111111111", "positions_angstrom": [[2.609, 7.785, 8.309], [8.556, 5.78, 11.885], [5.663, 5.964, 8.526], [4.306, 8.141, 6.361], [8.296, 1.01, 6.197], [8.135, 8.482, 11.89], [7.449, 2.254, 12.77], [8.242, 5.737, 7.521], [5.286, 4.387, 8.46], [9.364, 4.383, 11.501], [10.488, 8.053, 6.475], [6.395, 3.799, 7.45], [1.628, 1.01, 18.924], [2.153, 3.563, 5.741], [5.437, 3.74, 9.917], [1.143, 9.682, 9.621], [1.96, 3.862, 11.947], [8.825, 5.439, 6.034], [1.27, 8.113, 9.158], [3.838, 4.085, 7.798], [4.741, 1.22, 10.181], [2.51, 5.4, 12.319], [0.274, 1.742, 6.031], [5.919, 2.42, 12.209], [3.436, 7.662, 11.622], [6.728, 1.001, 6.528], [0.624, 3.317, 6.275], [4.848, 7.603, 12.418], [7.814, 7.004, 9.734], [9.417, 10.462, 10.746], [6.477, 1.127, 8.155], [5.713, 0.27, 9.304], [0.261, 4.298, 12.256], [6.842, 10.125, 10.264], [3.506, 3.115, 11.65], [6.797, 8.0, 7.545], [0.53, 3.442, 9.44], [1.538, 8.068, 5.957], [9.853, 0.628, 8.225], [2.889, 5.972, 6.286], [6.051, 10.086, 6.104], [2.015, 6.845, 11.767], [0.608, 1.862, 9.932], [4.785, 4.361, 5.381], [4.609, 6.83, 13.835], [1.76, 4.03, 10.266], [2.768, 1.709, 18.078], [0.026, 0.384, 9.665], [9.567, 6.902, 5.737], [9.649, 4.185, 9.897], [8.001, 10.043, 11.405], [7.651, 7.018, 11.336], [9.976, 4.324, 5.705], [4.895, 9.647, 8.425], [7.15, 6.618, 8.338], [6.222, 2.207, 5.544], [5.421, 9.108, 12.584], [1.264, 7.024, 10.332], [7.487, 4.775, 5.272], [0.604, 3.731, 7.829], [3.409, 4.463, 6.264], [5.507, 8.925, 7.107], [6.265, 3.812, 5.83], [4.85, 2.663, 10.987], [6.082, 6.804, 11.701], [0.049, 7.833, 8.126], [8.388, 3.124, 11.81], [2.859, 7.511, 6.725], [0.95, 7.485, 12.768], [9.984, 9.557, 6.126], [7.731, 0.627, 12.602], [9.77, 0.587, 6.618], [8.856, 3.596, 21.714], [1.864, 8.847, 21.721], [7.107, 10.261, 22.2], [3.607, 1.201, 23.728], [0.561, 7.756, 19.741], [3.034, 8.868, 16.582], [3.852, 6.154, 18.431], [5.358, 2.348, 23.302], [5.74, 10.104, 17.908], [0.03, 3.048, 15.584], [3.612, 8.892, 23.68], [10.26, 9.999, 16.225], [4.05, 6.933, 16.504], [1.86, 6.125, 21.912], [7.11, 6.452, 23.724], [1.591, 5.741, 17.961], [7.108, 5.01, 22.198], [1.859, 3.597, 21.717], [9.11, 6.907, 18.536], [5.362, 3.594, 21.715], [3.608, 10.26, 22.203], [5.54, 7.185, 19.077], [8.858, 8.845, 21.718], [8.71, 3.548, 19.426], [0.11, 6.451, 23.726], [5.357, 0.873, 21.914], [7.109, 1.202, 23.724], [7.626, 2.8, 14.277], [8.554, 2.63, 16.038], [3.424, 0.48, 17.164], [8.858, 2.348, 23.299], [3.61, 3.643, 23.674], [3.641, 10.118, 20.157], [1.861, 7.596, 23.304], [1.859, 0.875, 21.913], [0.108, 1.203, 23.726], [3.61, 6.45, 23.724], [2.56, 4.846, 15.207], [4.766, 9.532, 15.604], [3.802, 4.983, 20.07], [0.109, 10.262, 22.202], [3.609, 5.01, 22.198], [9.162, 8.661, 19.608], [6.572, 1.65, 16.734], [5.336, 3.581, 19.574], [2.131, 2.041, 14.973], [7.137, 4.737, 20.038], [8.896, 0.756, 15.734], [10.303, 4.781, 19.955], [5.36, 7.597, 23.3], [1.859, 2.348, 23.302], [0.108, 8.893, 23.677], [5.243, 9.072, 19.535], [3.323, 8.259, 18.555], [6.958, 2.224, 19.576], [8.859, 0.872, 21.912], [1.762, 9.542, 19.496], [5.357, 8.845, 21.715], [7.488, 0.696, 18.316], [7.208, 9.797, 20.002], [5.36, 6.122, 21.909], [2.175, 7.72, 15.125], [7.106, 8.894, 23.674], [8.637, 4.291, 17.456], [7.109, 3.645, 23.676], [5.23, 4.761, 17.908], [0.106, 3.644, 23.673], [0.108, 5.012, 22.199], [8.859, 7.597, 23.303], [8.86, 6.124, 21.912], [10.424, 10.134, 20.145], [1.005, 4.634, 16.311], [6.225, 8.001, 15.464], [2.23, 2.816, 16.967], [0.221, 6.205, 19.018], [0.582, 7.443, 14.412], [8.418, 6.696, 15.45], [3.379, 6.366, 14.955], [10.432, 5.986, 15.256], [8.877, 9.658, 17.89], [9.901, 8.575, 14.99], [1.817, 2.735, 13.22], [5.078, 0.666, 16.417], [4.016, 2.3, 18.904], [1.367, 0.265, 15.238], [1.23, 9.222, 17.487], [4.653, 0.277, 13.392], [9.077, 1.969, 18.167], [4.153, 1.572, 14.942], [7.162, 6.038, 17.923]]}, "structure_after_r2SCAN": {"cell_angstrom": [10.5, 10.5, 29.0], "elements": "O O O O O O Si O Si Si Si O O O O O Si Si Si O O O O O O Si Si Si O O O Si O O O O Si O O O O Si O O O O Si Si O O Si Si O O Si O O O O O Si Si Si Si O O O Si O O O Si O O Hf O O Hf Hf Hf O O O Hf O O O O Hf O O O Hf O O Hf O O O O Hf O Hf O O Hf O O O O O O Hf Hf Hf O Hf Hf O O O Hf Hf O Hf O O O Hf O Hf O O O O O O O O Hf Hf O O Hf Hg O Al Al Hg Al O O O O Al O O O Hg O O Hg", "tags": "010001100100101110101101100111011110100001101111011100001100000110101010222211121121122122122121222111221222211122111111122211121211212121222211111111111111111111", "positions_angstrom": [[2.609, 7.785, 8.309], [8.604, 5.817, 11.883], [5.663, 5.964, 8.526], [4.306, 8.141, 6.361], [8.296, 1.01, 6.197], [8.168, 8.517, 11.888], [7.39, 2.276, 12.787], [8.242, 5.737, 7.521], [5.286, 4.387, 8.46], [9.342, 4.398, 11.5], [10.488, 8.053, 6.475], [6.395, 3.799, 7.45], [1.526, 1.098, 18.968], [2.153, 3.563, 5.741], [5.397, 3.745, 9.931], [1.15, 9.7, 9.612], [1.949, 3.925, 11.949], [8.825, 5.439, 6.034], [1.273, 8.13, 9.149], [3.838, 4.085, 7.798], [4.756, 1.196, 10.192], [2.528, 5.435, 12.282], [0.274, 1.742, 6.031], [5.858, 2.474, 12.224], [3.486, 7.712, 11.681], [6.728, 1.001, 6.528], [0.624, 3.317, 6.275], [4.888, 7.637, 12.492], [7.793, 7.006, 9.75], [9.432, 10.52, 10.758], [6.477, 1.127, 8.155], [5.727, 0.256, 9.291], [0.264, 4.281, 12.253], [6.854, 10.11, 10.255], [3.408, 3.047, 11.561], [6.797, 8.0, 7.545], [0.516, 3.436, 9.421], [1.538, 8.068, 5.957], [9.853, 0.628, 8.225], [2.889, 5.972, 6.286], [6.051, 10.086, 6.104], [2.054, 6.919, 11.8], [0.647, 1.876, 9.924], [4.785, 4.361, 5.381], [4.622, 6.908, 13.93], [1.725, 4.098, 10.269], [2.688, 1.808, 18.159], [0.039, 0.397, 9.653], [9.567, 6.902, 5.737], [9.634, 4.156, 9.912], [8.012, 10.073, 11.391], [7.672, 7.051, 11.349], [9.976, 4.324, 5.705], [4.895, 9.647, 8.425], [7.15, 6.618, 8.338], [6.222, 2.207, 5.544], [5.468, 9.143, 12.659], [1.275, 7.103, 10.388], [7.487, 4.775, 5.272], [0.604, 3.731, 7.829], [3.409, 4.463, 6.264], [5.507, 8.925, 7.107], [6.265, 3.812, 5.83], [4.83, 2.638, 10.964], [6.123, 6.83, 11.794], [0.049, 7.833, 8.126], [8.368, 3.168, 11.885], [2.859, 7.511, 6.725], [1.031, 7.514, 12.871], [9.984, 9.557, 6.126], [7.691, 0.665, 12.58], [9.77, 0.587, 6.618], [8.729, 3.684, 21.873], [1.736, 8.935, 21.88], [6.979, 10.348, 22.358], [3.479, 1.289, 23.887], [0.421, 7.86, 19.812], [3.048, 8.931, 16.743], [3.756, 6.245, 18.57], [5.231, 2.436, 23.461], [5.625, 10.229, 18.086], [-0.177, 3.328, 15.777], [3.484, 8.98, 23.838], [10.261, 10.168, 16.356], [4.016, 6.994, 16.653], [1.732, 6.213, 22.07], [6.982, 6.539, 23.882], [1.504, 5.832, 18.094], [6.98, 5.098, 22.357], [1.731, 3.685, 21.876], [8.973, 7.007, 18.641], [5.234, 3.682, 21.874], [3.48, 10.348, 22.361], [5.53, 7.292, 19.123], [8.73, 8.933, 21.876], [8.57, 3.623, 19.676], [-0.018, 6.539, 23.884], [5.229, 0.961, 22.072], [6.981, 1.29, 23.883], [7.513, 2.788, 14.311], [8.407, 2.72, 16.094], [3.366, 0.605, 17.226], [8.73, 2.436, 23.458], [3.482, 3.73, 23.832], [3.528, 10.214, 20.289], [1.733, 7.684, 23.462], [1.731, 0.962, 22.072], [-0.02, 1.29, 23.885], [3.483, 6.537, 23.883], [2.574, 4.95, 15.287], [4.761, 9.601, 15.744], [3.712, 5.089, 20.2], [-0.019, 10.35, 22.361], [3.481, 5.098, 22.356], [9.035, 8.796, 19.762], [6.504, 1.722, 16.851], [5.227, 3.654, 19.772], [2.265, 2.164, 15.071], [7.006, 4.822, 20.218], [8.864, 0.892, 15.829], [10.162, 4.884, 20.072], [5.232, 7.685, 23.458], [1.731, 2.436, 23.46], [-0.02, 8.981, 23.836], [5.149, 9.167, 19.707], [3.269, 8.307, 18.746], [6.839, 2.286, 19.763], [8.731, 0.96, 22.07], [1.658, 9.651, 19.622], [5.229, 8.933, 21.873], [7.386, 0.807, 18.466], [7.112, 9.884, 20.137], [5.232, 6.21, 22.068], [2.232, 7.872, 15.221], [6.978, 8.981, 23.833], [8.266, 4.378, 17.702], [6.981, 3.732, 23.834], [5.191, 4.854, 18.07], [-0.022, 3.732, 23.831], [-0.019, 5.1, 22.358], [8.732, 7.685, 23.461], [8.732, 6.212, 22.07], [10.322, 10.228, 20.289], [1.002, 4.775, 16.388], [6.254, 8.105, 15.543], [2.183, 2.925, 17.033], [0.109, 6.286, 19.136], [0.636, 7.626, 14.506], [8.45, 6.841, 15.536], [3.403, 6.473, 15.064], [10.481, 6.194, 15.388], [8.835, 9.832, 18.045], [9.966, 8.767, 15.088], [1.894, 2.899, 13.308], [5.044, 0.728, 16.541], [3.904, 2.429, 19.006], [1.306, 0.513, 15.356], [1.232, 9.312, 17.585], [4.692, 0.272, 13.491], [8.94, 2.163, 18.267], [4.208, 1.62, 14.991], [7.052, 6.084, 18.129]]}, "run_times": ["melt and quench of 2 cells with the learned potential PET-MAD, 64 runs (162 atoms): 2,296 to 6,358 s each on 4 vCPUs (AMD EPYC, Intel Xeon).", "r²SCAN relaxation, 126 runs (162 atoms): 115 to 1,462 s each on 16 vCPUs (AMD EPYC, Intel Xeon).", "HSE06 single point, 4 runs (162 atoms): 617 to 666 s each on 16 vCPUs (AMD EPYC)."]}